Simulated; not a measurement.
{"material": "amorphous Si₀.₉Hf₀.₁O₂ on SiGe", "family": "amorphous insulators on silicon, germanium and other cubic channels", "design": {"channel": "SiGe", "host": "Si", "guest": "Hf", "share": 0.1, "nitrogen": 0}, "what": "one periodic stack of amorphous Si₀.₉Hf₀.₁O₂ and SiGe(001), with two interfaces", "formula": "Hf4Ge44O104Si84", "method": "A stack is periodic, with two abrupt interfaces on SiGe(001), and has no native oxide, interlayer, hydrogen or fixed charge. The insulator has just enough extra anions to take the electrons of the faces' cut bonds. The channel is an unstrained, ordered cell of eight atoms, and not a random alloy. The insulator was melted and quenched between the faces by the learned potential PET-MAD, with every mass set to 25 u, under restraints that keep the channel whole, its back bonds free of anions, the anions apart and the film unpolarised. Then r²SCAN relaxed it for up to about eight steps at one k-point, with the channel's inner planes held, and lined up the two sides by the potentials at their atoms. The insulator's edges are medians over 6 cells of the glass alone, which PET-MAD quenched and r²SCAN relaxed. They are from PBE0 with 1/ε∞ of exact exchange, in one snapshot of PET-MAD's zero-point and 300 K vibrations. The channel's edges are HSE06's at r²SCAN's lattice, with the valence edge raised as spin–orbit coupling raises r²SCAN's. The code is our DFT code, but for the channel's lattice and spin–orbit shift and the glass's ε∞, which are VASP's.", "check_against_measurements": {"summary": "This method failed its check, against internal photoemission from one group on 12 channels and photoemission from seven groups on silicon. Between channels, a change in the insulator's conduction edge over the channel's valence edge was 0.68 eV off (root mean square), where 0.5 was allowed and predicting no change gives 0.70. A change of insulator was 0.69 eV off for electrons, against 0.64, and 0.87 for holes, against 0.92. Without silica, both were about twice as far off as predicting no change. Against internal photoemission, the conduction edges of insulators other than silica lay 0.5 eV too low on silicon, on average, and 0.5 eV too high on germanium. Barriers for holes were 0.7 eV too high on average, and Al₂O₃'s and HfO₂'s on silicon 0.9 to 2.3 eV too high. Nine of the alloy channels weren't compared, SiGe among them. The channel's gap, which the barrier for electrons subtracts, is unchecked, as are the density, the permittivity and the bonds.", "properties": {}}, "caveats": ["The potential feels no long-range field, and it sets where the ions near the interface end up, and so the interface's dipole. Melting eight pairs again in r²SCAN moved their mean barriers by up to 0.7 eV, and the standard errors leave that out.", "A stack has a gap if r²SCAN gives it over 0.3 eV at its one k-point. The others are averaged in, and the mean is unsound if they are the majority.", "By our own rule, a cell is partly crystallised if its cations' strongest Bragg peak is over half a perfect crystal's. Glassy ones have 0.15 to 0.4 of it, and some lie between.", "The hybrid's gaps of these glasses can miss those of real films by about 2 eV either way. Silica's is 9.9 eV against a measured 8.9 (Afanas'ev and Stesmans, 2000)."], "this_stack": {"electron_barrier_ev": 2.918, "hole_barrier_ev": 5.333, "r2scan_gap_at_one_k_point_ev": 0.061}, "mean_of_all_stacks": {"electron_barrier_ev": 3.207, "hole_barrier_ev": 5.045, "percent_with_a_gap": 70.0}, "partly_crystallised": false, "strongest_bragg_peak_of_the_cations": 0.198, "mean_atom_of_the_channel_faces": {"bonds_to_insulator_anions": 2.125, "bonds_to_insulator_cations": 0.0, "bonds_along_the_face": 0.0, "share_with_under_four_bonds": 0.062}, "largest_force_left_ev_angstrom": 0.092, "quench_ps": 13.8, "structure_from_learned_potential": {"lattice_angstrom": [[11.106, 0.0, 0.0], [0.0, 11.106, 0.0], [0.0, 0.0, 32.208]], "sites_fractional": [["Si", 0.0193, 0.0345, 0.429], ["Ge", 0.239, 0.2299, 0.4312], ["Si", 0.0683, 0.5115, 0.4549], ["Ge", 0.2421, 0.7325, 0.4259], ["Si", 0.5479, 0.0134, 0.4367], ["Ge", 0.7275, 0.2495, 0.4342], ["Si", 0.53, 0.5303, 0.4344], ["Ge", 0.7555, 0.7324, 0.4245], ["Si", 0.1203, 0.3865, 0.394], ["Ge", 0.3928, 0.1162, 0.3928], ["Si", 0.1201, 0.8822, 0.3887], ["Ge", 0.391, 0.621, 0.3859], ["Si", 0.6169, 0.3843, 0.3882], ["Ge", 0.8797, 0.1432, 0.3887], ["Si", 0.636, 0.8816, 0.387], ["Ge", 0.9027, 0.6074, 0.3872], ["Si", 0.007, 0.2616, 0.3462], ["Ge", 0.2529, 0.0028, 0.3467], ["Si", 0.0046, 0.7523, 0.3448], ["Ge", 0.2481, 0.5009, 0.3464], ["Si", 0.5026, 0.2501, 0.3466], ["Ge", 0.7559, 0.0096, 0.345], ["Si", 0.508, 0.7572, 0.3448], ["Ge", 0.7514, 0.5025, 0.3453], ["Si", 0.1223, 0.125, 0.3017], ["Ge", 0.3778, 0.375, 0.3017], ["Si", 0.1223, 0.625, 0.3017], ["Ge", 0.3778, 0.875, 0.3017], ["Si", 0.6223, 0.125, 0.3017], ["Ge", 0.8778, 0.375, 0.3017], ["Si", 0.6223, 0.625, 0.3017], ["Ge", 0.8778, 0.875, 0.3017], ["Si", 0.0027, 0.0, 0.2586], ["Ge", 0.2472, 0.25, 0.2586], ["Si", 0.0027, 0.5, 0.2586], ["Ge", 0.2472, 0.75, 0.2586], ["Si", 0.5027, 0.0, 0.2586], ["Ge", 0.7472, 0.25, 0.2586], ["Si", 0.5027, 0.5, 0.2586], ["Ge", 0.7472, 0.75, 0.2586], ["Si", 0.1223, 0.375, 0.2155], ["Ge", 0.3778, 0.125, 0.2155], ["Si", 0.1223, 0.875, 0.2155], ["Ge", 0.3778, 0.625, 0.2155], ["Si", 0.6223, 0.375, 0.2155], ["Ge", 0.8778, 0.125, 0.2155], ["Si", 0.6223, 0.875, 0.2155], ["Ge", 0.8778, 0.625, 0.2155], ["Si", 0.0027, 0.25, 0.1724], ["Ge", 0.2472, 0.0, 0.1724], ["Si", 0.0027, 0.75, 0.1724], ["Ge", 0.2472, 0.5, 0.1724], ["Si", 0.5027, 0.25, 0.1724], ["Ge", 0.7472, 0.0, 0.1724], ["Si", 0.5027, 0.75, 0.1724], ["Ge", 0.7472, 0.5, 0.1724], ["Si", 0.1223, 0.125, 0.1293], ["Ge", 0.3778, 0.375, 0.1293], ["Si", 0.1223, 0.625, 0.1293], ["Ge", 0.3778, 0.875, 0.1293], ["Si", 0.6223, 0.125, 0.1293], ["Ge", 0.8778, 0.375, 0.1293], ["Si", 0.6223, 0.625, 0.1293], ["Ge", 0.8778, 0.875, 0.1293], ["Si", 0.9972, 0.0024, 0.0884], ["Ge", 0.2439, 0.2576, 0.0861], ["Si", 0.9927, 0.5109, 0.0854], ["Ge", 0.2446, 0.7565, 0.0881], ["Si", 0.4955, 0.0045, 0.085], ["Ge", 0.7469, 0.2502, 0.0895], ["Si", 0.5022, 0.5038, 0.0865], ["Ge", 0.7459, 0.747, 0.0826], ["Si", 0.1216, 0.3936, 0.0465], ["Ge", 0.3781, 0.1414, 0.042], ["Si", 0.121, 0.8877, 0.0465], ["Ge", 0.3861, 0.645, 0.0469], ["Si", 0.6334, 0.3779, 0.0472], ["Ge", 0.8656, 0.1185, 0.0468], ["Si", 0.5943, 0.8567, 0.0434], ["Ge", 0.8785, 0.6295, 0.0332], ["Si", 0.9721, 0.1914, 0.9894], ["Ge", 0.2175, 0.0432, 0.004], ["Si", 0.0268, 0.7637, 0.998], ["Ge", 0.222, 0.547, 0.0081], ["Si", 0.52, 0.2589, 0.0035], ["Ge", 0.6942, 0.0266, 0.0114], ["Si", 0.518, 0.7395, 0.9844], ["Ge", 0.7917, 0.4311, 0.9957], ["O", 0.0246, 0.5604, 0.8654], ["O", 0.9847, 0.3624, 0.7389], ["Si", 0.8488, 0.4001, 0.7549], ["O", 0.9403, 0.0938, 0.9537], ["Si", 0.3352, 0.9015, 0.7445], ["O", 0.5722, 0.2675, 0.6863], ["O", 0.7763, 0.3281, 0.4802], ["O", 0.9977, 0.8556, 0.9597], ["O", 0.8481, 0.0905, 0.8244], ["O", 0.33, 0.416, 0.5464], ["O", 0.3624, 0.5514, 0.771], ["O", 0.1323, 0.2915, 0.5452], ["Si", 0.0363, 0.6407, 0.7386], ["O", 0.5951, 0.562, 0.581], ["O", 0.2808, 0.7716, 0.6342], ["O", 0.3956, 0.6523, 0.6988], ["O", 0.5938, 0.6038, 0.7927], ["O", 0.7156, 0.5472, 0.5106], ["Si", 0.2425, 0.9262, 0.6206], ["O", 0.505, 0.5974, 0.9695], ["Si", 0.854, 0.8544, 0.7452], ["O", 0.9664, 0.1339, 0.7572], ["O", 0.7272, 0.7393, 0.5587], ["O", 0.5762, 0.0434, 0.6741], ["O", 0.4326, 0.4905, 0.9004], ["O", 0.6156, 0.4861, 0.6632], ["Si", 0.6381, 0.6373, 0.5398], ["Si", 0.4376, 0.3735, 0.8696], ["O", 0.5458, 0.0148, 0.8347], ["O", 0.3105, 0.2987, 0.874], ["Si", 0.6094, 0.4506, 0.6133], ["Si", 0.066, 0.0842, 0.651], ["O", 0.7364, 0.3787, 0.605], ["O", 0.636, 0.8344, 0.8781], ["O", 0.7576, 0.8974, 0.6185], ["O", 0.0636, 0.1863, 0.6865], ["O", 0.4588, 0.9349, 0.7674], ["Hf", 0.5424, 0.956, 0.6226], ["O", 0.5195, 0.7883, 0.6419], ["Si", 0.7376, 0.8813, 0.5671], ["O", 0.2194, 0.9042, 0.8465], ["O", 0.3706, 0.99, 0.6169], ["O", 0.9387, 0.0176, 0.6462], ["Si", 0.1727, 0.2845, 0.8539], ["Si", 0.6911, 0.3358, 0.9058], ["O", 0.8332, 0.3385, 0.7997], ["O", 0.6352, 0.1224, 0.4526], ["Si", 0.9037, 0.8801, 0.4959], ["O", 0.247, 0.9877, 0.9528], ["O", 0.1734, 0.625, 0.7212], ["Si", 0.0483, 0.2315, 0.7338], ["Hf", 0.8538, 0.5814, 0.8734], ["O", 0.3842, 0.1497, 0.7931], ["Si", 0.5333, 0.1428, 0.707], ["O", 0.6128, 0.955, 0.5655], ["O", 0.1204, 0.6571, 0.9865], ["Si", 0.5012, 0.0591, 0.7892], ["Si", 0.7322, 0.6451, 0.7841], ["O", 0.7704, 0.2164, 0.9], ["O", 0.5304, 0.7116, 0.5163], ["O", 0.8879, 0.4306, 0.5459], ["Si", 0.4244, 0.486, 0.9505], ["O", 0.8463, 0.9318, 0.5393], ["O", 0.7679, 0.425, 0.8739], ["O", 0.0319, 0.9618, 0.8084], ["O", 0.4651, 0.4773, 0.4725], ["O", 0.3659, 0.8696, 0.5412], ["O", 0.7942, 0.6726, 0.8283], ["Si", 0.226, 0.6415, 0.6106], ["O", 0.0329, 0.8208, 0.5056], ["O", 0.1285, 0.117, 0.4464], ["Si", 0.9161, 0.0235, 0.7859], ["O", 0.1552, 0.4624, 0.4914], ["Si", 0.6249, 0.3932, 0.7021], ["Si", 0.4951, 0.4997, 0.7827], ["Si", 0.1126, 0.0022, 0.8472], ["Si", 0.8736, 0.4258, 0.5954], ["Hf", 0.1931, 0.8097, 0.5309], ["O", 0.6329, 0.7902, 0.958], ["O", 0.2873, 0.2664, 0.4823], ["O", 0.2835, 0.4977, 0.961], ["Hf", 0.8731, 0.2477, 0.8505], ["O", 0.4713, 0.4151, 0.8228], ["O", 0.2383, 0.008, 0.751], ["O", 0.3119, 0.7746, 0.477], ["O", 0.7601, 0.3626, 0.7174], ["O", 0.8057, 0.9295, 0.9237], ["O", 0.105, 0.1477, 0.6085], ["O", 0.2933, 0.7744, 0.7632], ["Si", 0.3505, 0.4156, 0.5958], ["O", 0.1179, 0.6465, 0.4461], ["O", 0.9788, 0.7736, 0.7462], ["O", 0.8056, 0.7945, 0.4734], ["O", 0.4642, 0.3546, 0.9702], ["O", 0.2235, 0.6536, 0.8391], ["O", 0.918, 0.3271, 0.9832], ["O", 0.8831, 0.5542, 0.6201], ["Si", 0.4014, 0.766, 0.6682], ["Si", 0.4408, 0.8199, 0.5023], ["O", 0.4422, 0.9498, 0.9057], ["Si", 0.512, 0.8997, 0.8643], ["O", 0.3862, 0.1522, 0.7129], ["O", 0.0515, 0.58, 0.7847], ["O", 0.7399, 0.7698, 0.7588], ["Si", 0.824, 0.4526, 0.5012], ["O", 0.1725, 0.4113, 0.8261], ["O", 0.2373, 0.3419, 0.6161], ["Si", 0.9467, 0.9652, 0.93], ["O", 0.1592, 0.9072, 0.5812], ["O", 0.1165, 0.1739, 0.9977], ["O", 0.9302, 0.5115, 0.4724], ["O", 0.4856, 0.3711, 0.6075], ["O", 0.8063, 0.6943, 0.9166], ["Si", 0.8686, 0.8922, 0.6517], ["O", 0.3376, 0.5516, 0.6159], ["O", 0.0361, 0.2891, 0.8737], ["O", 0.6309, 0.6372, 0.4382], ["O", 0.5036, 0.9241, 0.4742], ["O", 0.9492, 0.7728, 0.6437], ["O", 0.0304, 0.9851, 0.8896], ["O", 0.1107, 0.6032, 0.6366], ["O", 0.9901, 0.3491, 0.6111], ["O", 0.5561, 0.3048, 0.8888], ["O", 0.814, 0.5422, 0.762], ["O", 0.5894, 0.1217, 0.7546], ["Si", 0.2818, 0.7763, 0.8575], ["O", 0.6115, 0.1504, 0.9877], ["O", 0.1854, 0.2389, 0.7531], ["Si", 0.3388, 0.8873, 0.9345], ["O", 0.9603, 0.5905, 0.6984], ["O", 0.7003, 0.4071, 0.95], ["O", 0.5462, 0.4314, 0.7424], ["Si", 0.9725, 0.6292, 0.6498], ["Si", 0.122, 0.5499, 0.828], ["O", 0.8166, 0.8895, 0.6981], ["Si", 0.7202, 0.8115, 0.9181], ["O", 0.1684, 0.1384, 0.8415], ["Si", 0.3059, 0.6465, 0.7392], ["O", 0.1941, 0.6625, 0.5631], ["O", 0.2763, 0.7777, 0.9086], ["O", 0.9327, 0.9966, 0.4673], ["O", 0.3673, 0.8821, 0.6959], ["Si", 0.2952, 0.1442, 0.7523], ["O", 0.1659, 0.9791, 0.6592], ["O", 0.4018, 0.8235, 0.9746], ["Si", 0.1149, 0.2865, 0.5947], ["Si", 0.2302, 0.3592, 0.5151], ["O", 0.4233, 0.7964, 0.8449]]}, "structure_after_r2scan": {"lattice_angstrom": [[11.106, 0.0, 0.0], [0.0, 11.106, 0.0], [0.0, 0.0, 32.208]], "sites_fractional": [["Si", 0.0139, 0.0227, 0.4285], ["Ge", 0.2345, 0.2182, 0.4289], ["Si", 0.0664, 0.4944, 0.4527], ["Ge", 0.2369, 0.7219, 0.4242], ["Si", 0.543, 0.9995, 0.4349], ["Ge", 0.7244, 0.2344, 0.4326], ["Si", 0.5225, 0.5201, 0.4325], ["Ge", 0.7474, 0.7247, 0.425], ["Si", 0.1199, 0.377, 0.3919], ["Ge", 0.3899, 0.108, 0.3915], ["Si", 0.1177, 0.8738, 0.389], ["Ge", 0.3866, 0.6162, 0.3851], ["Si", 0.6147, 0.3736, 0.3891], ["Ge", 0.8764, 0.1332, 0.3883], ["Si", 0.6336, 0.8731, 0.3854], ["Ge", 0.8893, 0.6098, 0.3847], ["Si", 0.0022, 0.2553, 0.3458], ["Ge", 0.2486, 0.9968, 0.3463], ["Si", 0.0024, 0.7485, 0.3444], ["Ge", 0.2454, 0.4967, 0.3454], ["Si", 0.4998, 0.2457, 0.3461], ["Ge", 0.7523, 0.0042, 0.3443], ["Si", 0.5032, 0.7518, 0.3443], ["Ge", 0.7453, 0.4932, 0.3451], ["Si", 0.1223, 0.125, 0.3017], ["Ge", 0.3778, 0.375, 0.3017], ["Si", 0.1223, 0.625, 0.3017], ["Ge", 0.3778, 0.875, 0.3017], ["Si", 0.6223, 0.125, 0.3017], ["Ge", 0.8778, 0.375, 0.3017], ["Si", 0.6223, 0.625, 0.3017], ["Ge", 0.8778, 0.875, 0.3017], ["Si", 0.0027, 0.0, 0.2586], ["Ge", 0.2472, 0.25, 0.2586], ["Si", 0.0027, 0.5, 0.2586], ["Ge", 0.2472, 0.75, 0.2586], ["Si", 0.5027, 0.0, 0.2586], ["Ge", 0.7472, 0.25, 0.2586], ["Si", 0.5027, 0.5, 0.2586], ["Ge", 0.7472, 0.75, 0.2586], ["Si", 0.1223, 0.375, 0.2155], ["Ge", 0.3778, 0.125, 0.2155], ["Si", 0.1223, 0.875, 0.2155], ["Ge", 0.3778, 0.625, 0.2155], ["Si", 0.6223, 0.375, 0.2155], ["Ge", 0.8778, 0.125, 0.2155], ["Si", 0.6223, 0.875, 0.2155], ["Ge", 0.8778, 0.625, 0.2155], ["Si", 0.0027, 0.25, 0.1724], ["Ge", 0.2472, 0.0, 0.1724], ["Si", 0.0027, 0.75, 0.1724], ["Ge", 0.2472, 0.5, 0.1724], ["Si", 0.5027, 0.25, 0.1724], ["Ge", 0.7472, 0.0, 0.1724], ["Si", 0.5027, 0.75, 0.1724], ["Ge", 0.7472, 0.5, 0.1724], ["Si", 0.1223, 0.125, 0.1293], ["Ge", 0.3778, 0.375, 0.1293], ["Si", 0.1223, 0.625, 0.1293], ["Ge", 0.3778, 0.875, 0.1293], ["Si", 0.6223, 0.125, 0.1293], ["Ge", 0.8778, 0.375, 0.1293], ["Si", 0.6223, 0.625, 0.1293], ["Ge", 0.8778, 0.875, 0.1293], ["Si", 0.0001, 0.9988, 0.0876], ["Ge", 0.2451, 0.2546, 0.0856], ["Si", 0.9982, 0.5059, 0.0847], ["Ge", 0.2491, 0.7519, 0.0872], ["Si", 0.4978, 0.999, 0.0842], ["Ge", 0.7523, 0.2452, 0.0887], ["Si", 0.5047, 0.5011, 0.0863], ["Ge", 0.7474, 0.7439, 0.0821], ["Si", 0.1177, 0.3818, 0.0444], ["Ge", 0.3779, 0.1348, 0.0408], ["Si", 0.1233, 0.8815, 0.0451], ["Ge", 0.3868, 0.6357, 0.045], ["Si", 0.6344, 0.3704, 0.0467], ["Ge", 0.8702, 0.1139, 0.0454], ["Si", 0.6, 0.8527, 0.0416], ["Ge", 0.8807, 0.621, 0.0322], ["Si", 0.9744, 0.1773, 0.9865], ["Ge", 0.2196, 0.0342, 0.0009], ["Si", 0.0312, 0.7508, 0.9977], ["Ge", 0.2238, 0.5341, 0.0069], ["Si", 0.5224, 0.2515, 0.0029], ["Ge", 0.7038, 0.0202, 0.0034], ["Si", 0.5212, 0.7315, 0.9851], ["Ge", 0.7944, 0.4154, 0.9939], ["O", 0.0206, 0.5389, 0.8637], ["O", 0.9852, 0.3329, 0.7349], ["Si", 0.8514, 0.3708, 0.7529], ["O", 0.9397, 0.072, 0.9527], ["Si", 0.339, 0.8685, 0.7419], ["O", 0.5791, 0.2328, 0.6821], ["O", 0.7764, 0.3088, 0.4788], ["O", 0.0026, 0.8363, 0.9574], ["O", 0.8484, 0.0675, 0.8216], ["O", 0.3256, 0.3922, 0.5449], ["O", 0.3607, 0.5152, 0.7678], ["O", 0.1278, 0.2674, 0.5421], ["Si", 0.0388, 0.614, 0.7374], ["O", 0.5917, 0.5334, 0.5783], ["O", 0.2765, 0.7403, 0.6324], ["O", 0.3946, 0.6166, 0.6956], ["O", 0.5932, 0.5709, 0.7855], ["O", 0.7109, 0.527, 0.5069], ["Si", 0.241, 0.8959, 0.6194], ["O", 0.5122, 0.5902, 0.9666], ["Si", 0.8576, 0.8262, 0.7457], ["O", 0.9634, 0.1009, 0.7511], ["O", 0.7275, 0.7109, 0.5576], ["O", 0.5749, 0.0079, 0.6722], ["O", 0.4386, 0.4732, 0.8989], ["O", 0.6136, 0.4539, 0.6609], ["Si", 0.6349, 0.6131, 0.538], ["Si", 0.4402, 0.3531, 0.8699], ["O", 0.5492, 0.9875, 0.8312], ["O", 0.3118, 0.2798, 0.8738], ["Si", 0.6057, 0.4216, 0.6109], ["Si", 0.0626, 0.0551, 0.6478], ["O", 0.7319, 0.3495, 0.6009], ["O", 0.6385, 0.8105, 0.8759], ["O", 0.7543, 0.8653, 0.6186], ["O", 0.0617, 0.1612, 0.6817], ["O", 0.463, 0.9059, 0.7635], ["Hf", 0.5404, 0.922, 0.6207], ["O", 0.515, 0.7526, 0.6376], ["Si", 0.7387, 0.8525, 0.5669], ["O", 0.2238, 0.8837, 0.8429], ["O", 0.3692, 0.9584, 0.6152], ["O", 0.936, 0.9862, 0.6449], ["Si", 0.1748, 0.2638, 0.8537], ["Si", 0.6922, 0.3084, 0.9053], ["O", 0.8412, 0.3071, 0.7972], ["O", 0.631, 0.1078, 0.4506], ["Si", 0.9044, 0.8635, 0.4956], ["O", 0.2513, 0.9773, 0.9496], ["O", 0.1738, 0.5976, 0.7183], ["Si", 0.0473, 0.2014, 0.7296], ["Hf", 0.8508, 0.548, 0.8766], ["O", 0.3845, 0.1188, 0.7892], ["Si", 0.5345, 0.1114, 0.7041], ["O", 0.6136, 0.9255, 0.5641], ["O", 0.1271, 0.648, 0.9848], ["Si", 0.5028, 0.03, 0.7862], ["Si", 0.7336, 0.6105, 0.7837], ["O", 0.7694, 0.1872, 0.8998], ["O", 0.5301, 0.6934, 0.515], ["O", 0.8855, 0.4166, 0.5438], ["Si", 0.4298, 0.4781, 0.9494], ["O", 0.8488, 0.9062, 0.5404], ["O", 0.7696, 0.3888, 0.8701], ["O", 0.0375, 0.9447, 0.8064], ["O", 0.4554, 0.4697, 0.4707], ["O", 0.3646, 0.8483, 0.5397], ["O", 0.7843, 0.626, 0.83], ["Si", 0.2215, 0.6122, 0.6082], ["O", 0.0347, 0.8037, 0.503], ["O", 0.1221, 0.1088, 0.4442], ["Si", 0.9186, 0.9994, 0.7844], ["O", 0.1492, 0.4434, 0.4901], ["Si", 0.6236, 0.3597, 0.6999], ["Si", 0.4938, 0.4646, 0.7799], ["Si", 0.1185, 0.983, 0.8457], ["Si", 0.8691, 0.3993, 0.5931], ["Hf", 0.1933, 0.785, 0.5293], ["O", 0.635, 0.783, 0.9565], ["O", 0.2852, 0.2509, 0.4797], ["O", 0.2887, 0.4913, 0.9589], ["Hf", 0.8729, 0.2225, 0.8506], ["O", 0.4742, 0.388, 0.822], ["O", 0.2416, 0.9752, 0.7469], ["O", 0.3111, 0.7556, 0.4752], ["O", 0.7593, 0.3359, 0.7159], ["O", 0.8151, 0.9046, 0.9172], ["O", 0.0971, 0.116, 0.6041], ["O", 0.2996, 0.7411, 0.7608], ["Si", 0.3457, 0.3858, 0.5943], ["O", 0.1162, 0.6295, 0.4438], ["O", 0.9843, 0.7485, 0.7443], ["O", 0.8036, 0.7793, 0.4736], ["O", 0.4689, 0.3465, 0.9688], ["O", 0.2231, 0.6332, 0.8385], ["O", 0.9159, 0.3104, 0.9766], ["O", 0.8772, 0.523, 0.6203], ["Si", 0.3996, 0.731, 0.6656], ["Si", 0.4398, 0.8012, 0.5006], ["O", 0.4442, 0.9318, 0.9025], ["Si", 0.5148, 0.8759, 0.8625], ["O", 0.3876, 0.1243, 0.7092], ["O", 0.0561, 0.555, 0.7833], ["O", 0.7479, 0.7406, 0.7618], ["Si", 0.8222, 0.4347, 0.4989], ["O", 0.1728, 0.3901, 0.8257], ["O", 0.2329, 0.3083, 0.6132], ["Si", 0.9517, 0.9453, 0.9283], ["O", 0.1574, 0.8773, 0.5801], ["O", 0.1209, 0.1625, 0.9901], ["O", 0.9264, 0.4929, 0.4688], ["O", 0.4817, 0.3425, 0.605], ["O", 0.8011, 0.6688, 0.9163], ["Si", 0.8657, 0.8615, 0.6518], ["O", 0.3315, 0.5208, 0.6146], ["O", 0.0368, 0.2648, 0.8726], ["O", 0.6232, 0.6289, 0.4362], ["O", 0.5, 0.907, 0.4721], ["O", 0.9457, 0.7428, 0.6424], ["O", 0.037, 0.9682, 0.8879], ["O", 0.1042, 0.5725, 0.6327], ["O", 0.9839, 0.318, 0.6071], ["O", 0.5566, 0.2808, 0.8884], ["O", 0.8197, 0.5138, 0.7602], ["O", 0.5909, 0.093, 0.7515], ["Si", 0.2838, 0.7562, 0.8565], ["O", 0.6123, 0.1465, 0.9845], ["O", 0.1843, 0.2052, 0.7488], ["Si", 0.3414, 0.8735, 0.9328], ["O", 0.9608, 0.5636, 0.6974], ["O", 0.7078, 0.3952, 0.9458], ["O", 0.5395, 0.3894, 0.7399], ["Si", 0.9688, 0.5994, 0.6488], ["Si", 0.1221, 0.5287, 0.8278], ["O", 0.8159, 0.8586, 0.6984], ["Si", 0.7223, 0.7914, 0.9166], ["O", 0.1732, 0.1196, 0.8391], ["Si", 0.307, 0.6132, 0.7367], ["O", 0.1951, 0.6355, 0.5604], ["O", 0.2771, 0.7637, 0.9071], ["O", 0.9293, 0.982, 0.4673], ["O", 0.3683, 0.8477, 0.693], ["Si", 0.2958, 0.1124, 0.7486], ["O", 0.1639, 0.952, 0.6572], ["O", 0.4042, 0.8128, 0.9727], ["Si", 0.1095, 0.256, 0.5915], ["Si", 0.2255, 0.3396, 0.5132], ["O", 0.4253, 0.7727, 0.843]]}, "definitions": "The barrier for holes is the channel's valence edge less the insulator's, and that for electrons is the insulator's conduction edge less the channel's. By our own rule, the glass's valence edge passes over one filled level for every 20 anions, which in oxides usually puts it 0.2 to 0.7 eV under the highest, and with nitrogen can put it further. Its conduction edge passes over up to as many empty levels that are spread over fewer than ten atoms.", "run_times": ["r²SCAN and HSE06 on the channel's crystal in our DFT code (8 atoms): 40 s on 16 vCPUs (AMD EPYC).", "melt, quench and vibrations of the glass with PET-MAD, 6 runs (114 atoms): 2,569 to 2,647 s each on 4 vCPUs (AMD EPYC).", "r²SCAN relaxation of the glass in our DFT code, 6 runs (114 atoms): 123 to 323 s each on 16 vCPUs (AMD EPYC, Intel Xeon).", "levels of the glass in our DFT code, once with HSE06 and twice with dielectric-dependent PBE0, 6 runs (114 atoms): 223 to 369 s each on 16 vCPUs (AMD EPYC, Intel Xeon).", "melt and quench of the insulator on the channel with PET-MAD, 10 runs (236 atoms): 541 to 1,343 s each on 16 vCPUs (AMD EPYC, Intel Xeon).", "r²SCAN relaxation of the stack in our DFT code, 10 runs (236 atoms): 123 to 351 s each on 16 vCPUs (AMD EPYC, Intel Xeon)."]}